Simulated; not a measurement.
{"formula": "LaAlO3", "space_group": "Cmcm", "property": "band gap", "method": {"name": "HSE06, without phonons or spin–orbit coupling, but for the values that name the coupling", "program": "dft"}, "notes": ["Coordinates of k are in the reciprocal axes of the conventional cell."], "values": {"band_gap_eV": 6.08, "gap_type": "direct", "valence_top_at": "Γ", "conduction_bottom_at": "Γ", "least_direct_gap_eV": 6.08, "band_gap_with_spin_orbit_eV": 6.08}, "measured": ["Measured on LaAlO3 (perovskite, R-3c): band gap 5.6 eV.", "Measured on LaAlO3 (R-3c): band gap 5.6 eV (single crystal, optical measurement)."], "structure": {"cell": {"a": 12.304, "b": 7.095, "c": 10.177}, "sites": [["La", "4a", 0, 0, 0], ["La", "8e", 0.3292, 0, 0], ["Al", "4c", 0, 0.406, 0.25], ["Al", "8g", 0.1289, 0.7944, 0.25], ["O", "4c", 0, 0.9042, 0.25], ["O", "8f", 0, 0.3118, 0.0911], ["O", "8g", 0.1191, 0.5458, 0.25], ["O", "16h", 0.1773, 0.1565, 0.5936]], "relaxed_in": "r²SCAN", "starting_structure": "a calculated one from the Alexandria database"}, "ground_state": {"method": "r²SCAN", "program": "dft", "energy_above_hull_meV_per_atom": 50, "band_gap_eV": 5.01, "magnetic_order": "none"}, "notes_on_the_results": {"notes": ["The valence bands are as high at the zone-boundary point k = (1, 0, 0), to within 0.01 eV.", "Spin–orbit coupling doesn't change the gap in r²SCAN on this structure, and so is taken not to change HSE06's.", "The remaining notes are on the crystal's structure and ground state.", "The crystal lies 50 meV per atom above another structure of this formula, a measured one (COD 1521190) in space group R-3c."], "on_the_method": {"known_error": "In our tests on 19 crystals other than halides to which it gave over 6 eV, HSE06 missed the measured gap, mostly an edge of absorption, by 0.65 eV on average, and was usually too narrow."}}, "run_times": {"this_property": ["HSE06 single point with band energies (30 atoms, 18 k-points, bands at 5 k-points): 39 s on 16 vCPUs (AMD EPYC).", "r²SCAN+SOC single point with band energies (30 atoms, 24 k-points, with a search for the band edges over many further k-points): 39 s on 16 vCPUs (AMD EPYC).", "Together these used 21 vCPU-minutes.", "Of these, the runs added for a study of the band edges with spin–orbit coupling (methods run: r²SCAN+SOC) used 10 vCPU-minutes.", "A calculation may also rest on runs that weren't added for it."]}}